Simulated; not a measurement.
{"formula": "SrTiSiO5", "space_group": "C2/c", "property": "point defect", "of": {"defect": "Sr vacancy"}, "method": {"name": "HSE06 supercell at one k-point, with the atoms held where r²SCAN left them after a search in PBEsol, and corrected for its size", "program": "VASP 6.6.1, with our DFT code for the band gap and the permittivities, and pydefect 0.10.1 for the correction", "known_error": "This sort of defect wasn't checked systematically, but donors' levels deeper than 0.1 eV were 0.3 eV from measured ones on average, and anion vacancies' 0.5 eV; it binds localised holes less deeply than our study in r²SCAN, by up to 2 eV in the widest gaps."}, "notes": ["Charges from +4 to −2 were calculated, in a supercell of 80 atoms whose images lie 10.0 Å apart. There, at one mean-value k-point, away from Γ, VASP relaxed 54 defect structures with PBEsol, and then, with r²SCAN, the best at each charge that the defect held. A relaxation stops, often at its first step in the second functional, once it is predicted to gain under 4 meV more in the first or 8 meV in the second, and that gain is counted. One that runs out of steps may have up to 50 meV left. The size correction (after Kumagai and Oba) uses a static permittivity of 15 to over 200 by axis.", "At a charge of 0 or above, the vacancy's holes can bond the anions around it in many ways. So further starting structures brought those anions together, or moved one towards the empty site. The most promising new structures, if any, were also relaxed in r²SCAN, and count where it finds them clearly lower. A still lower one isn't ruled out.", "Only the nearest neighbours are listed, so longer bonds may be left out.", "The remaining notes are on the crystal's structure and ground state.", "In a wide-gap oxide of Ti, V, Nb, Ta, Mo or W, the gap in r²SCAN is typically 0 to 15% below the measured edge of absorption, by our tests."], "caution": "Some of these results are doubtful; see the notes after them.", "values": {"host_band_gap_eV": 4.52, "stable_charges": [4, 2, -2], "further_charges_may_be_stable": true, "transition_levels": [{"charges": "+4/+2", "above_valence_band_eV": 0.86, "below_conduction_band_eV": 3.67}, {"charges": "+2/-2", "above_valence_band_eV": 1.24, "below_conduction_band_eV": 3.28}]}, "structure": {"cell": {"a": 6.701, "b": 8.917, "c": 7.115, "beta": 113.64}, "sites": [["Sr", "4e", 0, 0.3314, 0.25], ["Ti", "4a", 0, 0, 0], ["Si", "4e", 0, 0.6858, 0.25], ["O", "4e", 0, 0.0611, 0.25], ["O", "8f", 0.0929, 0.2091, 0.6133], ["O", "8f", 0.1892, 0.4262, 0.9047]], "relaxed_in": "r²SCAN", "starting_structure": "a calculated one from the Alexandria database"}, "ground_state": {"method": "r²SCAN", "program": "our DFT code", "energy_above_hull_meV_per_atom": 4, "magnetic_order": "none"}, "notes_on_the_results": {"notes": ["VASP then ran HSE06 on eight of the defect's structures and on the perfect cell, with the atoms held. Those are the states that were stable in r²SCAN or might become so, and the hybrid hasn't tested any other charge. The valence-band top is the perfect cell's highest level, moved by r²SCAN's step from its k-point to the true top, and the gap of 4.5 eV is HSE06's by our DFT code.", "As the Fermi level rises through the gap, the defect's charge goes from +4 to +2, then −2. (+4/+2) lies 0.86 eV above the valence-band top and 3.67 eV below the conduction-band bottom. It takes more than one electron at once (negative U), and there the charge +3 lies 0.26 eV higher. (+2/−2) lies 1.24 eV above the valence-band top and 3.28 eV below the conduction-band bottom. It takes more than one electron at once (negative U), and there the charge +1 lies 0.24 eV higher, 0 lies 0.27 eV higher and −1 lies 0.12 eV higher.", "Counting from the valence-band top, the study from r²SCAN's energies, in the same gap, has (+4/+2) at 0.77 eV; (+2/−1) at 1.07 eV; (−1/−2) at 1.17 eV. That study's energy at a charge of −1 isn't plain r²SCAN's, whose self-interaction tends to spread a carrier. The trapped hole's energy is taken from its orbital, as calculated in the same structure without that carrier.", "At a charge of −2, its 7 nearest O (at first 2.41 to 2.64 Å away) move about 0.05 Å outwards. At a charge of +2, its 7 nearest O (at first 2.41 to 2.64 Å away) move by up to 0.4 Å outwards and 0.2 Å inwards, and 4 atoms have between them formed 2 O–O bonds of 1.49 Å. At a charge of +4, one O atom nearby moves 1.8 Å, and then has 1 O at 1.49 Å, and 6 atoms have between them formed 3 O–O bonds of 1.49 Å.", "At a charge of +3, HSE06 leaves a force of 1.4 eV/Å, net of any in the perfect cell, on an atom of a localised state that misses being stable by 0.26 eV, so that state might gain up to some tenths of an eV by relaxing. With self-interaction taken out, the study in r²SCAN traps a hole 1.17 eV from the valence-band top, at a charge of −1. Methods can differ by half an eV or more on such a carrier, even on one structure.", "The study in r²SCAN has these doubts, which the hybrid hasn't tested. With the Fermi level at the valence-band top, Ti on Sr's site and a distant vacancy of Ti together cost 1.4 eV less, so there this vacancy may turn into such a pair.", "In the study in r²SCAN, the last hole at a charge of +4 is bound hardly more deeply, if at all, than one that traps itself in the perfect crystal, which gains 0.89 eV with its self-interaction avoided. So it may belong or pass to the host, and that charge may not be stable. In such a compound of Ti, HSE06's gap may be too wide as well as too narrow, and the levels' depths err with it."]}, "run_times": {"this_property": ["Our DFT code, r²SCAN single point (16 atoms, 48 k-points): 9 s on 4 vCPUs (AMD EPYC).", "Our DFT code, HSE06 single point with band energies (16 atoms, 30 k-points, bands at 5 k-points): 71 s on 16 vCPUs (AMD EPYC).", "Our DFT code, r²SCAN single point with band energies (16 atoms, 120 k-points, bands at 4 k-points): 14 s on 4 vCPUs (AMD EPYC).", "Our DFT code, r²SCAN DFPT Γ-point phonons, permittivity and Born charges with their ground state (16 atoms, 48 k-points, further k-points of its own for the field's response): 31 s on 16 vCPUs (AMD EPYC).", "Our DFT code, r²SCAN DFPT Γ-point phonons with their ground state (16 atoms, 192 k-points): 63 s on 16 vCPUs (AMD EPYC).", "pydefect, finite-size charge corrections, 66 runs: 2 to 16 s each on 4 vCPUs, summing to 3.9 min.", "Its runs, timed or not, include those on the perfect crystal, and the semilocal search for the defect's structures."]}}